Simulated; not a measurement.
{"formula": "Sr3Y2PuN6", "space_group": "C2/m", "property": "magnetic ground state among collinear orders", "method": {"name": "r²SCAN", "program": "dft", "known_error": "On compounds of Ce, Yb and the actinides in our tests, it told rightly whether a magnet has a net moment or is an antiferromagnet in 29 of 41, and gave moments to 30 of 43 that have no magnetic order."}, "notes": ["The moments are spins alone, and a site's is that within a sphere whose radius is about 0.4 of its atom's shortest bond.", "A label such as N1 counts that element's sites, in the structure's order.", "The values with spin–orbit coupling rest on a further run, with no atom moved and the spins started along c. All the others leave it out. A small change in an actinide's spin doesn't show that the coupling matters little.", "A partly filled 5f shell has several states in r²SCAN, and a calculation can end in one that is up to 0.1 eV per atom above the lowest, with another gap and another ranking of the magnetic orders.", "The moments on plutonium are the spins alone, without the orbital moment, which opposes the spin and is usually as large or larger. The real moments on plutonium, and their order, may be quite different, or they may vanish.", "r²SCAN puts the filled 5f levels of plutonium too high and the empty ones too low, so the real gap may be much wider than r²SCAN's."], "caution": "Some of these results are doubtful; see the notes after them.", "structure": {"cell": {"a": 6.129, "b": 10.524, "c": 6.31, "beta": 108.83}, "sites": [["Sr", "2a", 0, 0, 0], ["Sr", "4g", 0, 0.3328, 0], ["Y", "4h", 0, 0.1649, 0.5], ["Pu", "2d", 0, 0.5, 0.5], ["N", "4i", 0.2558, 0, 0.7084], ["N", "8j", 0.2211, 0.348, 0.7039]], "relaxed_in": "r²SCAN", "starting_structure": "a calculated one from the Alexandria database"}, "values": {"magnetic_order": "ferromagnetic", "kind_of_order_is_decided_in_this_method": true, "net_moment_μB_per_formula_unit": 2.0, "magnetisation_T": 0.12, "site_moments_μB": {"Pu": 2.47, "N1": -0.11, "N2": -0.14}, "with_spin_orbit": {"sizes_of_spin_moments_μB": {"Pu": 2.22}, "net_spin_moment_μB_per_formula_unit": 1.89}, "without_it_on_the_same_k_points": {"sizes_of_spin_moments_μB": {"Pu": 2.47}, "net_spin_moment_μB_per_formula_unit": 2.0}, "list_of_orders": [{"order": "parallel spins", "energy_meV_per_magnetic_atom": 0}, {"order": "spins opposed in none of the Pu–Pu pairs at 6.09 Å and all at 6.31 Å", "energy_meV_per_magnetic_atom": 1.0}, {"order": "spins opposed in half of the Pu–Pu pairs at 6.09 Å and none at 6.31 Å", "energy_meV_per_magnetic_atom": 4.3}, {"order": "spins opposed in half of the Pu–Pu pairs at 6.09 Å and half at 6.31 Å", "energy_meV_per_magnetic_atom": 4.7}, {"order": "spins opposed in all of the Pu–Pu pairs at 6.09 Å and all at 6.31 Å", "energy_meV_per_magnetic_atom": 9.0}]}, "ground_state": {"method": "r²SCAN", "program": "dft", "energy_above_hull_meV_per_atom": 8}, "notes_on_the_results": {"notes": ["By their coarse meshes of k-points, the list's energies can be several meV off.", "This is the lowest state found from eight collinear starts. The list's distances and energies, per Pu, are from rougher runs with fewer k-points, on the structure relaxed from parallel spins. With the full k-points, and relaxed only where that promised a gain, the best other state lies 1.0 meV per Pu higher. The list leaves out further states, from +5.1 up."]}}